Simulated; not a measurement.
{"formula": "SmMg2Cu9", "space_group": "P6_3/mmc", "property": "Bader charges", "method": {"name": "r²SCAN, with Bader's analysis of the density", "program": "our DFT code", "known_error": "In our tests on ten compounds of lanthanides with 4f in the core, our DFT code's charge on the lanthanide was 0.03 to 0.08 e higher than VASP's, and no other element's differed by more."}, "notes": ["Sites are numbered by element in the order of the structure's list, and are given only where an element's atoms differ by 0.05 e or more.", "A Bader charge is not an oxidation state: in a salt it's usually smaller, and in an alloy it also counts how the atoms share the space.", "Our own script averages the atoms' charges, and gives any maximum of the density on a bond between two like atoms of a non-metal or metalloid to those atoms.", "Electrons between the atoms, as in an electride, count as an atom's unless the density has a maximum there.", "The remaining notes are on the crystal's structure and ground state.", "Sm is calculated as trivalent, with its 4f electrons held in the core, so their moment and levels are left out. Its PAW file is pslibrary's, regenerated with an added f projector that was set by agreement with VASP."], "structure": {"cell": {"a": 4.986, "c": 16.039}, "sites": [["Sm", "2c", "1/3", "2/3", 0.25], ["Mg", "4f", "1/3", "2/3", 0.0316], ["Cu", "2a", 0, 0, 0], ["Cu", "2b", 0, 0, 0.25], ["Cu", "2d", "1/3", "2/3", 0.75], ["Cu", "12k", 0.1678, 0.3356, 0.623]], "relaxed_in": "r²SCAN", "starting_structure": "a calculated one from the Materials Project"}, "values": {"mean_charges_e": {"Sm": 1.53, "Mg": 1.55, "Cu": -0.51}, "charges_of_unlike_sites_e": {"Cu1": -0.73, "Cu2": -0.32, "Cu3": -0.32, "Cu4": -0.54}, "mean_basin_volumes_Å3": {"Sm": 17.7, "Mg": 6.3, "Cu": 15.8}}, "ground_state": {"method": "r²SCAN", "program": "our DFT code", "energy_above_hull_meV_per_atom": 0, "magnetic_order_without_4f_moments": "none"}, "run_times": {"this_property": ["Our DFT code, r²SCAN single point with Bader charges (24 atoms, 400 k-points): 36 s on 16 vCPUs (Intel Xeon)."]}}